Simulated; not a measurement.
{"formula": "Ti2CS", "space_group": "P6_3/mmc", "property": "electron–phonon coupling and superconductivity", "method": {"name": "An attempt at harmonic phonons and their coupling to the electrons by linear response in r²SCAN, without spin–orbit coupling, and then at the isotropic Eliashberg equations, with an assumed μ* of 0.13, the conventional value (arXiv:cond-mat/9604124), which we take at the phonons' root mean square energy", "program": "dft"}, "notes": ["The DFT code relaxed the crystal again in r²SCAN, where its volume is the same. Linear response gave its harmonic phonons and their coupling to the electrons, on a mesh that stands for a supercell 11 Å wide. The electrons' smearing of 0.4 eV, with which the phonons were calculated, can hide a weak charge-density wave. For the sums over the Fermi surface, the phonons and their coupling were interpolated onto a much denser mesh."], "caution": "Some of these results are doubtful; see the notes after them.", "values": {"electron_phonon_coupling_lambda": null, "superconducting_temperature_K": null}, "structure": {"cell": {"a": 3.203, "c": 11.222}, "sites": [["Ti", "4f", "1/3", "2/3", 0.599], ["C", "2a", 0, 0, 0], ["S", "2c", "1/3", "2/3", 0.25]], "relaxed_in": "r²SCAN", "starting_structure": "a measured one from the Crystallography Open Database"}, "ground_state": {"method": "r²SCAN", "program": "dft", "energy_above_hull_meV_per_atom": 0, "magnetic_order": "none"}, "notes_on_the_results": {"notes": ["No value is given. Its Fermi surface has features that are too fine for the mesh. There were 2 runs, in which the phonons' mesh, the k-points and the Fermi surface's mesh stood for supercells of the following widths. At 11, 34 and 90 Å, the Fermi surface wasn't well resolved, and λ was 0.11. At 11, 34 and 135 Å, the Fermi surface wasn't well resolved, and λ was 0.12. No larger mesh was tried, by our limits on a calculation's memory and time.", "The run's numbers follow all the same. They may be far off.", "Coupling: λ = 0.12, with 0.22 states per eV per atom at r²SCAN's Fermi level. The density of states is averaged over much less than 0.1 eV, and a mean over that range differs from it. The phonons that couple have a logarithmic mean of 37.8 meV and a root mean square of 45.8 meV, so λ⟨ω²⟩ = 243 meV². That product goes inversely as the mass of the atoms that move, so it weighs light atoms most, and compares the strength of scattering only between crystals of like masses. The highest phonon is 76.2 meV.", "Phonons under 37.7 meV give half of λ. By wavevector, the 31% of the zone that couples most strongly gives half. The three lowest of the 24 branches give 14%. By the atoms that move, Ti gives 0.06, C gives 0.03 and S gives 0.03.", "Transition: the isotropic Eliashberg equations give none down to 0.1 K with an assumed repulsion of μ* = 0.13, or even 0.10.", "The coupling makes the electrons 1 + λ = 1.12 times as heavy, and with that their heat capacity over the temperature is γ = 2.37 mJ/(mol K²) per formula unit. The bands alone give a plasma energy of E = 2.7 eV and a Fermi speed of v = 0.40 × 10⁶ m/s, in the mean over directions. With no isotropic transition, no gap, penetration depth or coherence length is given.", "With an eighth of the points on the mesh for the Fermi surface, λ comes out 3% higher. The density of states on the mesh for the Fermi surface is 12% below the converged one, so λ is probably about as much too low. The figure that is given for the states at the Fermi level is the converged one, and not the mesh's. These numbers are from the run at 11, 34 and 135 Å. At q = (0, 0, 0.5) and q = (0.5, 0, 0.5) in the reciprocal axes of the cell that is given, where a distortion would double the primitive cell, the phonons are merely interpolated, so an instability there could be missed."], "on_the_method": {"known_error": "In our tests on 39 superconductors it gave 0.3 to 5.5 times the measured transition temperature, and typically 1.3 times, on 20 its λ was typically 1.5 times the value inferred from experiment, and a few metals that hardly superconduct, or don't, got transitions of up to 12 K. Those runs had passed the checks that this one failed."}}, "run_times": {"this_property": ["r²SCAN single point, 2 runs (8 atoms): 5 s (98 k-points) and 10 s (1,125 k-points) on 4 vCPUs (AMD EPYC).", "r²SCAN relaxation (8 atoms, 576 k-points, 4 steps): 13 s on 4 vCPUs (AMD EPYC).", "r²SCAN DFPT electron–phonon coupling with its ground state, Boltzmann resistivity and Eliashberg equations, 2 runs (8 atoms, 432 k-points, 16-point q-mesh): 19 min (8,192-point fine k- and q-mesh) and 23 min (27,648-point fine k- and q-mesh) on 60 vCPUs (Intel Xeon).", "Together these used 42 vCPU-hours."]}}